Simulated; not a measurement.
{"formula": "Rb4PoSe", "space_group": "P4/mmm", "property": "effective masses", "method": {"name": "r²SCAN+rVV10 without spin–orbit coupling or phonons, as the bare bands' conductivity masses, averaged over each edge's carriers at 300 K", "program": "The DFT code and BoltzTraP2 26.3.1"}, "notes": ["A carrier's mass is the harmonic mean over directions.", "The distance to the next band is the least at one k-point, among the states within 0.1 eV of the edge.", "Spin–orbit coupling on its heavy atoms can change the masses markedly.", "Spin–orbit coupling splits a degenerate valence top, and can make the holes' density-of-states mass lighter.", "The remaining notes are on the crystal's structure and ground state.", "Nearly all the compounds of Po from which the hull is built are copies of like elements' compounds, so a missing competing phase is likelier than usual.", "Without spin–orbit coupling, the gap in r²SCAN+rVV10 of a compound of Pb, Bi or Po can be far wider than the real one, as it is in PbTe and Bi₂Te₃.", "With spin–orbit coupling a gap in r²SCAN+rVV10 is usually too narrow, so it needn't be nearer the real one than the gap without."], "caution": "Some of these results are doubtful; see the notes after them.", "structure": {"cell": {"a": 5.856, "c": 8.372}, "sites": [["Rb", "4i", 0, 0.5, 0.267], ["Po", "1a", 0, 0, 0], ["Se", "1d", 0.5, 0.5, 0.5]], "relaxed_in": "r²SCAN+rVV10", "starting_structure": "a guess, made by putting other elements into another crystal's structure, with its cell estimated from like compounds, by learned potentials and a fit to DFT's volumes"}, "values": {"electron_mass_mₑ": 0.31, "electron_masses_by_direction_mₑ": {"in the ab plane": 0.31, "along c": 0.29}, "electron_density_of_states_mass_mₑ": 0.3, "effective_density_of_conduction_states_at_300_K_per_cm3": 4.1e+18, "conduction_bottom_at": "Γ", "distance_to_the_next_conduction_band_eV": 1.03, "hole_mass_mₑ": 6.0, "hole_masses_by_direction_mₑ": {"in the ab plane": 4.4, "along c": 20}, "hole_density_of_states_mass_mₑ": 15, "effective_density_of_valence_states_at_300_K_per_cm3": 1.4e+21, "valence_top_at": "Γ", "distance_to_the_next_valence_band_eV": 0.0}, "ground_state": {"method": "r²SCAN+rVV10", "program": "dft", "energy_above_hull_meV_per_atom": 19, "magnetic_order": "none"}, "notes_on_the_results": {"notes": ["Two bands meet at the valence top, to within 5 meV."], "on_the_method": {"known_error": "We have no test on bands as narrow as its holes', whose masses depend strongly on the functional, and whose real carriers often hop as small polarons."}}, "run_times": {"this_property": ["r²SCAN+rVV10 single point with band energies, 2 runs (6 atoms, 36 k-points): 19 s (bands at 30 k-points) and 22 s (bands at 17 k-points) on 4 vCPUs (Intel Xeon).", "r²SCAN+rVV10 single point with band energies, 4 runs (6 atoms, 36 k-points): from 11 s to 27 s (both of those: bands at 320 k-points) on 16 vCPUs, summing to 69 s.", "BoltzTraP2, band interpolation and Boltzmann transport (6 atoms, 6 bands, 397 irreducible k-points): 14 s on 4 vCPUs (AMD EPYC).", "Together these used 22 vCPU-minutes."]}}